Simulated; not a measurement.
{"property": "adsorption energy", "adsorbate": "GaMe3", "adsorbate_name": "trimethylgallium", "adsorbate_formula": "C3H9Ga", "surface": "Mo(110), with half a layer of O in threefold hollows (2×1)", "series": ["Adsorption of the compounds MMe3 on Mo(110), with half a layer of O in threefold hollows (2×1), changing the central atom M", "Adsorption of GaMe3 on metals with adsorbed O, changing the metal, with its usual cover of O", "Adsorption of GaMe3 on the metals, nitrides and oxides that meet in selective deposition, changing the surface"], "definition": "The energy of the slab with one adsorbate, less those of the relaxed clean slab and the free adsorbate, so that a negative one means binding. It has no zero-point, thermal or spin–orbit term.", "method": "Plane-wave PAW DFT, with a dipole correction and Gaussian smearing of 0.2 eV, extrapolated to none. r²SCAN+rVV10 relaxed the slabs at a cutoff of 570 eV with a Γ-centred 3×3 mesh. rev-vdW-DF2 and vdW-DF2 each relaxed the lowest structure and its references again, with no search of its own (so a looser form may be lower in it) and with the slab scaled to its own lattice, at 510 eV (570 for vdW-DF2). The free adsorbate is in a box, at Γ with 0.01 eV of smearing, relaxed from a conformer that the learned potential OrbMol chose. The DFT code's cutoffs are the middle of a smooth edge, and its single points have its search for lower electronic states. The slab's runs have no spin.", "slab": "The slab was cut from the bulk crystal, with 4 atomic layers. The lowest 2 are held at the bulk's places. Its cell has 64 Mo and 8 O, and one adsorbate on one side, which is 0.89 per nm².", "search": "The learned potential PET-MAD with D3 and another learned potential proposed poses from 240 starts and 48 further moves. DFT took a few steps in 13 trials, and went on to relax 6. The search was for the whole molecule, and didn't look for its reactions, whose products may lie much lower. Starts were put in contact, so a barrier may lie between the gas and a structure here.", "known_errors": "This sort of face wasn't checked against measurements. On others r²SCAN+rVV10 mostly bound small adsorbates too strongly, with mean errors of 23% for atoms, radicals and CO on bare metals, 31% for other molecules there and 41% on bare conducting compounds. Against the RPA on its own structures, on Cu, Ru, Mo and TiN, r²SCAN+rVV10 bound molecules more strongly by 0.42 eV on average (44%, in 38 cases), and atoms and radicals by 0.45 eV (12%, in 17). rev-vdW-DF2 did so by 21% and 13%. In 70 random cases, two searches that were at least as thorough as this one differed by over 0.05 eV in five (by up to 1.2 eV, or about 50%), and in a sixth only one of them found a minimum with the molecule whole. So a lower structure is missed in a few per cent or more. In 25 cases, 1.3 to 2 times the area moved the energy by 0.02 eV on average (1%), and 0.19 at most. On ten metallic faces two more held layers moved CO's and O's energies by 0.06 eV on average (2%), and by 0.13 at most.", "notes": ["The pattern of O is borrowed from W(110)."], "adsorption_energy_eV": {"r²SCAN+rVV10": -0.92, "rev-vdW-DF2": -0.67, "vdW-DF2": -0.66}, "agreement": "The 3 functionals agree on the sign. They span 0.26 eV, or 28% of r²SCAN+rVV10's value.", "lower_product_from_another_start": {"about": "So in r²SCAN+rVV10 the whole adsorbate is at best metastable. The barrier to this wasn't calculated and may be high, and other products may lie lower.", "binding": "It is split into C2H6Ga (bonded to the surface's O) and CH3 (bonded to the surface's Mo). Within the adsorbate 1 Ga–C bond opened.", "energy_from_the_same_zero_eV": {"r²SCAN+rVV10": -1.92, "rev-vdW-DF2": -1.61, "vdW-DF2": -1.1}}, "log10_of_the_desorption_rate_per_s": {"about": "Only an estimate, which takes the binding energy for the barrier. Its prefactor of 1e16 per second is assumed, and could be off by two or three powers of ten. Each 0.1 eV of error in the energy is about another, and r²SCAN+rVV10 mostly binds too strongly, so the true rate is probably higher, and may lie outside the range. A reaction may come first.", "150 °C": {"r²SCAN+rVV10": 5, "range_over_the_functionals": [5, 8]}, "300 °C": {"r²SCAN+rVV10": 8, "range_over_the_functionals": [8, 10]}}, "in_r²SCAN+rVV10": {"geometry": {"about": "A bond here is a distance within 0.4 Å of the sum of two covalent radii, or 0.3 Å with H.", "binding": "1 of its C is bonded to 1 Mo of the surface; its Ga is bonded to 1 O of the surface; 1 of its H is bonded to 1 Mo of the surface.", "bonds_to_the_surface": {"adsorbate C (which had bonds to 1 Ga and 3 H) to surface Mo (which had 1 O among its neighbours)": {"ang": [2.43], "bond_index_ICOBI": [0.29]}, "adsorbate Ga (which had bonds to 3 C) to surface O (which had bonds to 3 Mo)": {"ang": [2.04], "bond_index_ICOBI": [0.41]}, "adsorbate H (which had bonds to 1 C) to surface Mo (which had 1 O among its neighbours)": {"ang": [2.07], "bond_index_ICOBI": [0.07]}}, "height_of_its_lowest_C_over_the_outermost_O_ang": 1.4, "its_most_changed_bonds_free_and_adsorbed_ang": {"Ga–C": [[1.96, 2.138], [1.96, 1.969], [1.96, 1.954]], "C–H": [[1.093, 1.133], [1.09, 1.099], [1.093, 1.09], [1.09, 1.092]]}, "angles_free_and_adsorbed_deg": {"at its bonded Ga": [[119.9, 120.0, 120.1], [106.3, 110.3, 125.7]]}, "largest_move_in_the_slab_but_for_H_ang": {"Mo": 0.24}, "shortest_distance_to_its_periodic_images_ang": 6.04}, "parts_of_the_energy_eV": {"straining_the_slab": 0.4, "straining_the_adsorbate": 1.03, "between_its_periodic_images_without_the_slab": 0.0, "joining_the_two_in_those_shapes": -2.35}, "rVV10's_term_within_the_whole_eV": -0.54, "bader_charges_e": {"net_on_the_adsorbate's_atoms": 0.11, "at_its_closest_bonds_before_and_after": {"adsorbate C (which had bonds to 1 Ga and 3 H)": [-0.41, -0.52], "adsorbate Ga (which had bonds to 3 C)": [1.31, 1.42], "surface O (which had bonds to 3 Mo)": [-1.09, -1.22], "adsorbate H (which had bonds to 1 C)": [-0.01, -0.05]}}, "dipole_of_the_free_adsorbate_debye": 0.0, "work_function_clean_and_covered_eV": [5.17, 4.75], "d_band_centre_of_the_clean_site_from_the_fermi_level_eV": {"Mo": -0.37}, "other_relaxed_structures": [{"binding": "Its Ga is bonded to 1 O of the surface.", "closest_bonds": ["adsorbate Ga (which had bonds to 3 C) to surface O (which had bonds to 3 Mo), 2.19 Å"], "energy_from_the_same_zero_eV": -0.91}], "structure": {"about": "In Å, from the slab's nearest atom, with z along the outward normal.", "cell_ang": [[10.891, 0.0, 0.0], [-3.63, 10.268, 0.0], [0.0, 0.0, 29.0]], "adsorbate": ["Ga -1.03 0.25 1.75", "C 0.25 1.30 2.78", "H -0.10 1.46 3.80", "H 0.42 2.27 2.32", "H 1.21 0.77 2.83", "C -1.66 -1.56 2.19", "H -0.85 -2.28 2.03", "H -2.54 -1.88 1.64", "H -1.92 -1.57 3.25", "C -2.78 1.41 1.35", "H -3.62 0.79 1.67", "H -2.48 2.07 2.17", "H -3.26 2.22 0.72"], "nearest_atoms_of_the_slab": ["O 0.00 0.00 0.00", "Mo -2.31 1.64 -1.02", "Mo -4.92 1.59 -1.20", "O -0.73 2.65 -0.02", "O -5.44 -0.04 -0.07", "O -4.52 -2.60 -0.07", "O 0.90 -2.58 -0.05", "Mo -3.20 4.29 -1.27", "O -6.32 2.54 -0.07", "Mo -1.43 -0.87 -1.29", "Mo -3.08 -3.54 -1.18", "Mo -4.01 -0.97 -1.20", "O -1.78 5.12 -0.08", "Mo -0.49 -3.43 -1.23", "Mo 0.55 1.63 -1.20", "Mo -5.80 4.17 -1.19", "O -3.61 -5.16 -0.07"]}}, "as_the_other_functionals_relaxed_it": {"rev-vdW-DF2": {"lattice_longer_by_percent": 0.1, "bond_from_its_C_to_Mo_ang": 2.42}, "vdW-DF2": {"lattice_longer_by_percent": 2.7, "binding": "Its Ga is near enough to the surface's O for a long or partial bond.", "distance_from_its_Ga_to_O_ang": 2.48}}, "orbital_levels_from_the_vacuum_eV": {"about": "An empty level within 1.2 eV of the vacuum is left out.", "r²SCAN+rVV10": {"free_adsorbate": {"highest_filled": -6.41}}}, "runs_below": "They are those on the slab with its adsorbate, and any that ran out of memory. The references' had like inputs, and are left out with their warnings. The first steps were stopped after six on purpose, which the DFT code can call a failure.", "run_times": ["relaxations with a learned potential, and not DFT (85 atoms): 30 s on one shared H100.", "search for poses with the learned potential PET-MAD-S 1.6.0 and D3 (85 atoms): 953 s on 16 vCPUs (AMD EPYC).", "r²SCAN+rVV10 first steps from several poses in the DFT code, 4 runs (85 atoms): 1,475 to 2,641 s each on 8 vCPUs (AMD EPYC).", "r²SCAN+rVV10 relaxation, 5 runs (85 atoms): 541 to 2,669 s each on 8 vCPUs (AMD EPYC).", "r²SCAN+rVV10 single point, 5 runs (85 atoms): 284 to 728 s each on 16 vCPUs (AMD EPYC, Intel Xeon).", "run in the DFT code that needed more memory, 3 runs: 99 to 353 s each on 8 vCPUs (AMD EPYC).", "rev-vdW-DF2 relaxation, 2 runs (85 atoms): 722 to 961 s each on 8 vCPUs (AMD EPYC).", "rev-vdW-DF2 single point, 2 runs (85 atoms): 93 to 107 s each on 16 vCPUs (AMD EPYC).", "vdW-DF2 relaxation, 2 runs (85 atoms): 684 to 1,273 s each on 16 vCPUs (AMD EPYC).", "vdW-DF2 single point, 2 runs (85 atoms): 109 to 146 s each on 16 vCPUs (AMD EPYC)."]}